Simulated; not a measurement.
{"title": "HF replacing OH on (*O)₃Si(OH), with a second HF as the proton's relay, on amorphous SiO₂ with 2.1 OSiMe₃ and 2.1 OH per nm², at site 2", "sort": "exchange of an end group", "process": "chemical etching, by neutral molecules or atoms in a vacuum, with no ions, light or solvent", "equation": "(*O)₃Si(OH) + HF(g) + HF(g) → (*O)₃SiF + HF(g) + H₂O(g)", "notation": "A star marks an atom that is bound to the rest of the solid, a dot a dangling bond, and (g) one molecule or atom in the gas.", "surface": "amorphous SiO₂ with 2.1 OSiMe₃ and 2.1 OH per nm². The values are those of this slab's site 2 alone, and a glass's other sites can differ widely, even with the same formula.", "molecules": ["HF, hydrogen fluoride"], "series": [{"series": "A molecule breaks one of a surface atom's bonds (the etchant: HF; the surface: amorphous SiO₂ with 2.1 OSiMe₃ and 2.1 OH per nm²; the site: 2; the bond: to OH; the atom's end groups: (OH); the atom's bonds to the solid: 3)", "what_changes": "the proton's relay", "here": "HF"}, {"series": "A molecule breaks one of a surface atom's bonds (the etchant: HF; the proton's relay: HF; the atom's end groups: (OH); the atom's bonds to the solid: 3; the kind of bond: an end group's)", "what_changes": "the surface and its site", "here": "amorphous SiO₂ with 2.1 OSiMe₃ and 2.1 OH per nm²; site 2; (*O)₃Si(OH); bond to OH"}], "method": {"slab": "The slab was cut from a glass that the learned potential PET-MAD-S 1.6 quenched from the melt, and that r²SCAN+rVV10 relaxed to zero stress. Its lower part is held, and the cut bonds there are capped with H or OH. That potential chose which silanols to condense, and annealed the top, and r²SCAN+rVV10 then chose among several forms. SiMe₃ took the place of H in half of the silanols. For this record DFT relaxed all but the 34 held atoms of the slab's 137 (Si₃₂C₉H₃₆O₆₀), in a periodic cell of 12.05 by 12.04 Å at 91° (1.45 nm²) that is 27.5 Å high. The cell's sides and the held atoms' places were set beforehand, with our DFT code, another plane-wave PAW code.", "dft": "Plane-wave PAW DFT in VASP 6.6.1, with a cutoff of 500 eV, the Γ point alone, Gaussian smearing of 0.01 eV and a dipole correction. Each gas is one molecule in a box, at the same cutoff. The PAW datasets are VASP's C_GW_new, F_GW_new, H_GW, O_GW_new and Si, whose projectors are applied in real space on slabs. Structures were converged on r²SCAN+rVV10's own forces, to 0.03 eV/Å unless a doubt says otherwise, by our optimiser, in which a learned potential only chooses the next point. Each energy is then a single point from a fresh start, with its total moment held at a whole number. Where a closed shell on a slab had orbitals that polarise easily, or a narrow gap, a start with opposed moments was tried too, and a triplet if that won, if the gap was narrow or, in r²SCAN+rVV10, if one atom had filled and empty levels close together. A molecule with a small gap was tried at other total moments. Other methods began from r²SCAN+rVV10's moments, and on a slab kept an open shell's total. The lowest state is given, and that search can miss a lower one. The values in HSE06-D3(BJ), rev-vdW-DF2 and RPBE are such single points on r²SCAN+rVV10's structures, and not those methods' own minima or saddles. RPBE has no dispersion term, so can put a state that dispersion binds, as it does a large adsorbed molecule, far too high. Short launches in RPBE start each run, seed its spins, and print the charges of r²SCAN+rVV10's orbitals, which they then hold still. Their energies and forces, of which VASP can warn, aren't used. HSE06's exact exchange is on VASP's coarser grid (PRECFOCK = Fast), which by an estimate puts about 1% of such cases off by 0.02 to 0.05 eV, or over 10% of a small value.", "search": "Paths were searched with the potential PET-MAD (PET-MAD-S 1.6, learned from r²SCAN without spin), with D3(BJ) added. From 1 choice of reacting atoms it relaxed 179 poses with the bonds half made, tried to climb from 26 of them to saddles, and drove the bonds from 16 other starts, and found 40 paths, repeats included. 4 of the lowest paths were then tried in DFT. The record gives one that runs downhill from the gas if there is one, and otherwise the lowest, preferring those without side reactions. Each saddle has a negative curvature in DFT, and was followed down on both sides. A lower path, or another reaction altogether, may exist. Any barrier between the gas and the path's start wasn't searched for in DFT. Beside those counts, a second search from 40 new starts, with another learned potential, offered DFT two further paths. The path that is given came from it. The lowest product was also sought by a second search, from new starts. Adsorbed forms were then sought again, by 236 relaxations on PET-MAD, this time also keeping those in which a proton passes to a base. DFT relaxed none of the new forms. DFT also relaxed an adsorbed form that an earlier search had met on this surface, for this step or another. That gave the adsorbed complex.", "clusters": "A value “on a cluster” is the slab's in HSE06-D3(BJ), plus the named method's less HSE06-D3(BJ)'s on H6F2O4Si, which is cut from each structure around the reacting atoms, with H on its 3 cut bonds. A gas is its own cluster. Those runs are PySCF's, all-electron and scalar-relativistic (X2C), with density fitting and no counterpoise correction. The functionals are in x2c-TZVPPall with added diffuse functions, and the VV10 and rVV10 terms are evaluated on densities that were converged without them. CCSD(T) is on restricted Hartree–Fock orbitals in x2c-TZVPPall, with a frozen core, and without the empty natural orbitals that MP2 and HSE06 hardly fill. MP2 adds those orbitals and the step to x2c-QZVPPall with diffuse functions, without extrapolating. Whatever the cluster leaves out, such as most of a molecule's binding by dispersion, stays the hybrid's. As a test of the cut, the change from r²SCAN+rVV10 to HSE06-D3(BJ) in the barrier differs by 0.06 eV between cluster and slab, or 6% of that value. In six steps of deposition, ωB97M-V's values on a cluster lay a mean 0.07 eV (6%) from its values on the whole slab in our DFT code, mostly binding more, and 0.19 eV (25%) for one adsorption.", "zero_point_terms": "They are harmonic, from the vibrations of 10 atoms at and around the reacting bonds, with all the others held. DFT's are from central differences of 0.03 Å, which soften the turning of an X–H, so that a free H₂'s or HF's reads up to about 200i cm⁻¹. "}, "known_errors": ["Where 17 saddles from the same search were set against experiments, mostly for small molecules on silicon and metals, r²SCAN+rVV10's energy from the gas was off by 0.38 eV on average (70% of their mean size), and too low in 16. Against seven measured activation energies of eliminations from silanes, halodisilanes and germanes in the gas, r²SCAN+rVV10 with zero-point terms was off by 0.18 eV on average (8%), and missed our mark on the changes between like reactions (0.28 eV off, or about 100% of their mean size). On those molecules ωB97M-V (7%) and CCSD(T) (5%) met our marks. The highest step of one atom's removal didn't predict the measured activation energies of eight whole etches of Si and SiO₂, and missed our mark. Three of those, all by halogens or their atoms, had a stage for which no path to a stable product was found, and the other five were off by 0.8 eV on average (about 80%). These checks, and any counts of repeated searches, are from calculations in our DFT code, another code. The quickest 26 of 28 steps that were searched afresh in both codes had the same sort of outcome, though in one a search found only a part of the path. Their r²SCAN+rVV10 barriers and other energies differed by a mean 0.018 eV (under 2%), and by at most 0.05 eV but for two reaction energies (0.13 and 0.28 eV), whose searches probably found different products. The other 2 weren't compared.", "In a random 44 steps with a whole barrier, a harder search from another seed moved that by a mean 0.04 eV (3%), and lowered no highest saddle by over 0.05 eV, but in two it found only a barrier 0.3 or 0.5 eV (5 or 48%) higher. Of eight with a partial or stray path, it lowered one by 1.05 eV (75% of those barriers' mean). Of 11 with no barrier, it gave a saddle in one. ", "Energies are electronic ones, extrapolated to no smearing, with no zero-point, thermal or entropy terms and no spin–orbit coupling. They hold for this slab and coverage, and the slab's size wasn't varied for this case.", "A lower adsorbed form may still lie nearby. "], "doubts": ["This is one patch of 1.5 nm² of one glass, whose sites differ from each other and from other patches'. It has strained small rings, and hollows about 5 Å deep."], "reacting_bonds": {"mechanism_searched": "The reacting Si atom gains F, and the O atom from which it parts gains H. The proton goes by way of a second HF, which takes it and gives up one of its own.", "site_and_mechanism": "by a relay", "bonds_to_form": ["Si69–F138", "F140–H139", "O90–H141"], "bonds_to_break": ["F138–H139", "F140–H141", "Si69–O90"]}, "outcome": "Two saddles were found on the path. The step's largest rise is from the path's end to the products apart.", "values": [{"quantity": "barrier", "definition": "The energy of saddle 2 less that of the adsorbed complex. It's the path's largest rise from a minimum to a later saddle. The path itself starts 0.20 eV above the latter, and no barrier between those two was calculated. Each method takes its own largest such value, among the sound states that it calculated, so in CCSD(T) on a cluster it's from the adsorbed complex to saddle 1.", "eV": {"r²SCAN+rVV10": 0.95, "CCSD(T) on a cluster": 1.0, "HSE06-D3(BJ)": 1.03, "rev-vdW-DF2": 0.96, "RPBE": 0.97, "ωB97M-V on a cluster": 0.93}, "agreement": "The slab's 3 methods with dispersion span 0.08 eV, or 8% of r²SCAN+rVV10's value.", "zero_point_term_to_add_eV": {"r²SCAN+rVV10": 0.02}}, {"quantity": "saddle's energy from the gas", "definition": "The energy of saddle 2 less that of the reactants apart. It's negative where the saddle lies below the gas's level. Each method takes its own largest such value, among the sound states that it calculated, so in CCSD(T) on a cluster it's from the reactants apart to saddle 1.", "eV": {"r²SCAN+rVV10": -0.23, "CCSD(T) on a cluster": 0.06, "HSE06-D3(BJ)": 0.02, "rev-vdW-DF2": -0.08, "RPBE": 0.66, "ωB97M-V on a cluster": -0.05}, "agreement": "The slab's 3 methods with dispersion lie on both sides of zero, and span 0.25 eV, or 109% of r²SCAN+rVV10's value. RPBE, without dispersion, has the opposite sign to r²SCAN+rVV10. CCSD(T) on a cluster has the opposite sign to r²SCAN+rVV10.", "zero_point_term_to_add_eV": {"r²SCAN+rVV10": 0.19}}, {"quantity": "reverse barrier", "definition": "The energy of saddle 2 less that of the path's end. It's the largest such rise on the way back from the path's end. Each method takes its own largest such value, among the sound states that it calculated, so in CCSD(T) on a cluster it's from the path's end to saddle 1.", "eV": {"r²SCAN+rVV10": 1.03, "CCSD(T) on a cluster": 0.92, "HSE06-D3(BJ)": 0.93, "rev-vdW-DF2": 0.91, "RPBE": 0.64, "ωB97M-V on a cluster": 0.85}, "agreement": "The slab's 3 methods with dispersion span 0.12 eV, or 12% of r²SCAN+rVV10's value.", "zero_point_term_to_add_eV": {"r²SCAN+rVV10": -0.03}}, {"quantity": "largest rise", "definition": "Each method's own largest rise from one state to a later one, between the reactants and the products, among the states that it calculated. In r²SCAN+rVV10 it's from the path's end to the products apart.", "eV": {"r²SCAN+rVV10": 1.11, "CCSD(T) on a cluster": 1.0, "HSE06-D3(BJ)": 1.03, "rev-vdW-DF2": 0.96, "RPBE": 0.97, "ωB97M-V on a cluster": 0.93}, "agreement": "The slab's 3 methods with dispersion span 0.15 eV, or 14% of r²SCAN+rVV10's value.", "zero_point_term_to_add_eV": {"r²SCAN+rVV10": -0.2}}, {"quantity": "adsorption energy", "definition": "The energy of the adsorbed complex less that of the reactants apart. It's negative where the gas binds, before it reacts. Only places near the reacting sites were searched.", "eV": {"r²SCAN+rVV10": -1.18, "CCSD(T) on a cluster": -0.94, "HSE06-D3(BJ)": -1.01, "rev-vdW-DF2": -1.04, "RPBE": -0.31, "ωB97M-V on a cluster": -0.98}, "agreement": "The slab's 3 methods with dispersion agree on the sign, and span 0.17 eV, or 14% of r²SCAN+rVV10's value. RPBE, without dispersion, has the same sign as r²SCAN+rVV10.", "zero_point_term_to_add_eV": {"r²SCAN+rVV10": 0.17}}, {"quantity": "reaction energy", "definition": "The energy of the products apart less that of the reactants apart. It's negative where the step releases energy. The surface after was relaxed from this path's end, and may not be in its lowest form.", "eV": {"r²SCAN+rVV10": -0.15, "CCSD(T) on a cluster": -0.09, "HSE06-D3(BJ)": -0.07, "rev-vdW-DF2": -0.09, "RPBE": -0.22, "ωB97M-V on a cluster": -0.09}, "agreement": "The slab's 3 methods with dispersion agree on the sign, and span 0.08 eV, or 53% of r²SCAN+rVV10's value. RPBE, without dispersion, has the same sign as r²SCAN+rVV10.", "zero_point_term_to_add_eV": {"r²SCAN+rVV10": 0.01}}, {"quantity": "reaction energy before anything leaves", "definition": "The energy of the path's end less that of the reactants apart.", "eV": {"r²SCAN+rVV10": -1.26, "CCSD(T) on a cluster": -0.86, "HSE06-D3(BJ)": -0.9, "rev-vdW-DF2": -0.98, "RPBE": 0.02, "ωB97M-V on a cluster": -0.9}, "agreement": "The slab's 3 methods with dispersion agree on the sign, and span 0.36 eV, or 29% of r²SCAN+rVV10's value.", "zero_point_term_to_add_eV": {"r²SCAN+rVV10": 0.21}}, {"quantity": "desorption energy of what leaves", "definition": "The energy of the products apart less that of the path's end. It includes the surface's relaxation afterwards, and no barrier to it was searched for.", "eV": {"r²SCAN+rVV10": 1.11, "CCSD(T) on a cluster": 0.77, "HSE06-D3(BJ)": 0.84, "rev-vdW-DF2": 0.89, "RPBE": -0.24, "ωB97M-V on a cluster": 0.82}, "agreement": "The slab's 3 methods with dispersion agree on the sign, and span 0.27 eV, or 24% of r²SCAN+rVV10's value. RPBE, without dispersion, has the opposite sign to r²SCAN+rVV10.", "zero_point_term_to_add_eV": {"r²SCAN+rVV10": -0.2}}], "rate_constants": {"about": "log₁₀ of rates in s⁻¹ over one saddle at one site, by harmonic transition-state theory. Each takes its method's energies, and r²SCAN+rVV10's quantum vibrations of the atoms that the zero-point terms cover, with those under 50 cm⁻¹ raised to that. The spread is that of the methods with dispersion. It isn't the whole error, since tunnelling, other paths, anharmonic motion and the other atoms' entropy are left out. None is given where a barrier is too low for the theory, or from a molecule that the method binds by under 3kT. They haven't been checked against measurements, and aren't rates of growth or etching.", "tables": [{"of": "From the adsorbed complex over saddle 2. The molecule can desorb instead, so this doesn't rank gases by how readily they react. Another stretch of the step rises by more than this barrier, so the whole step can be slower.", "rates": [{"celsius": 25, "log10_per_second": {"r²SCAN+rVV10": -4.2, "CCSD(T) on a cluster": -5.0, "HSE06-D3(BJ)": -5.7, "rev-vdW-DF2": -4.5, "RPBE": -4.6, "ωB97M-V on a cluster": -3.9}, "spread_in_decades": 1.8}, {"celsius": 250, "log10_per_second": {"r²SCAN+rVV10": 2.9, "CCSD(T) on a cluster": 2.5, "HSE06-D3(BJ)": 2.1, "rev-vdW-DF2": 2.8, "RPBE": 2.7, "ωB97M-V on a cluster": 3.1}, "spread_in_decades": 1.0}, {"celsius": 600, "log10_per_second": {"r²SCAN+rVV10": 6.8, "CCSD(T) on a cluster": 6.5, "HSE06-D3(BJ)": 6.3, "rev-vdW-DF2": 6.7, "RPBE": null, "ωB97M-V on a cluster": 6.9}, "spread_in_decades": 0.6}]}, {"of": "Backwards from the path's end over saddle 2. The molecule can desorb instead, so this doesn't rank gases by how readily they react.", "rates": [{"celsius": 25, "log10_per_second": {"r²SCAN+rVV10": -4.2, "CCSD(T) on a cluster": -2.2, "HSE06-D3(BJ)": -2.5, "rev-vdW-DF2": -2.1, "RPBE": null, "ωB97M-V on a cluster": -1.2}, "spread_in_decades": 3.0}, {"celsius": 250, "log10_per_second": {"r²SCAN+rVV10": 3.3, "CCSD(T) on a cluster": 4.4, "HSE06-D3(BJ)": 4.3, "rev-vdW-DF2": 4.5, "RPBE": null, "ωB97M-V on a cluster": 5.0}, "spread_in_decades": 1.7}, {"celsius": 600, "log10_per_second": {"r²SCAN+rVV10": 7.3, "CCSD(T) on a cluster": 8.0, "HSE06-D3(BJ)": 7.9, "rev-vdW-DF2": 8.1, "RPBE": null, "ωB97M-V on a cluster": 8.4}, "spread_in_decades": 1.1}]}]}, "notes": ["A separate search over sites and conformers found no product of this equation alone that lies more than 0.05 eV below this path's."], "states": {"about": "All of these are r²SCAN+rVV10's, unless a key names another method. An atom's number is its place in the cell, and a bonded neighbour is any atom within about 1.3 times the sum of the covalent radii, which at a saddle can be a mere contact. Energies count from the surface before the step, with any arriving gas far away. An imaginary wavenumber is from DFT's curvature along a direction that the optimiser's model gave, so its size is roughly a lower limit. Stiff vibrations are the harmonic ones above 1300 cm⁻¹, of the atoms around the reacting bonds alone. A slab's gap and edges are those of the whole thin slab at its k-points, surface states and underside included, so they aren't the material's own. Where a molecule has no bound empty level, its LUMO is a state of its box. The dipole is the whole cell's, and is positive where its positive end is on top. Bader's charges are from VASP's smooth valence density, in basins that critic2 found, and in tests lay up to 0.23 e from those of our DFT code (about 6% of Si's, and 10% of H's). ", "in_order": [{"state": "the surface before the step", "is": "a minimum", "lengths_Å": {"Si69–O90": 1.62}, "stiff_vibrations_per_cm": [3728], "bonded_neighbours_Å": {"Si69": "O77 1.60, O76 1.61, O90 1.62, O58 1.65", "O90": "H91 0.97, Si69 1.62"}, "bader_charges_e": {"Si69": 3.23, "O90": -1.47}, "gap_eV": {"r²SCAN+rVV10": 5.6, "HSE06-D3(BJ)": 6.5}, "band_edges_from_the_vacuum_eV": {"r²SCAN+rVV10": {"highest_filled": -7.0, "lowest_empty": -1.4}, "HSE06-D3(BJ)": {"highest_filled": -7.68, "lowest_empty": -1.18}}, "dipole_e_Å": -0.08}, {"state": "the first arriving gas", "is": "a molecule of HF", "lengths_Å": {"F138–H139": 0.92}, "stiff_vibrations_per_cm": [4055], "bonded_neighbours_Å": {"F138": "H139 0.92", "H139": "F138 0.92"}, "bader_charges_e": {"F138": -0.77, "H139": 0.77}, "homo_lumo_gap_eV": {"r²SCAN+rVV10": 9.72, "HSE06-D3(BJ)": 10.73}}, {"state": "the second arriving gas", "is": "a molecule of HF", "lengths_Å": {"F140–H141": 0.92}, "stiff_vibrations_per_cm": [4055], "bonded_neighbours_Å": {"F140": "H141 0.92", "H141": "F140 0.92"}, "bader_charges_e": {"F140": -0.77, "H141": 0.77}, "homo_lumo_gap_eV": {"r²SCAN+rVV10": 9.72, "HSE06-D3(BJ)": 10.73}}, {"state": "the adsorbed complex", "is": "a minimum off the path, the lowest that was found with the gas whole, which may lie at another site", "energy_eV": -1.18, "lengths_Å": {"F140–H139": 3.54, "F138–H139": 0.97, "F140–H141": 0.95, "H139–O90": 1.53, "H141–O92": 1.62}, "stiff_vibrations_per_cm": [3077, 3352, 3638], "bonded_neighbours_Å": {"O90": "H91 0.97, Si69 1.64", "O92": "H93 0.98, Si72 1.63", "F138": "H139 0.97", "H139": "F138 0.97", "F140": "H141 0.95", "H141": "F140 0.95"}, "bader_charges_e": {"O90": -1.47, "O92": -1.51, "F138": -0.81, "H139": 0.78, "F140": -0.83, "H141": 0.78, "sum over the atoms from the gas": -0.07}, "gap_eV": {"r²SCAN+rVV10": 5.67, "HSE06-D3(BJ)": 6.57}, "dipole_e_Å": -0.07}, {"state": "the path's start", "is": "a minimum", "energy_eV": -0.98, "lengths_Å": {"Si69–F138": 4.11, "F140–H139": 1.7, "O90–H141": 1.45, "F138–H139": 0.94, "F140–H141": 0.99, "Si69–O90": 1.65}}, {"state": "saddle 1", "is": "a saddle", "energy_eV": -0.39, "lengths_Å": {"Si69–F138": 2.01, "F140–H139": 1.18, "O90–H141": 1.05, "F138–H139": 1.11, "F140–H141": 1.39, "Si69–O90": 1.72}, "angles_deg": {"H139–F138–Si69": 111, "O90–Si69–F138": 78, "F138–H139–F140": 161, "H141–F140–H139": 79, "F140–H141–O90": 157, "Si69–O90–H141": 121}, "imaginary_wavenumber_per_cm": 300, "stiff_vibrations_per_cm": [1339, 1509, 1744, 2482, 3038], "bonded_neighbours_Å": {"Si69": "O77 1.60, O76 1.60, O58 1.72, O90 1.72, F138 2.01", "O90": "H91 1.00, H141 1.05, Si69 1.72", "F138": "H139 1.11, Si69 2.01", "H139": "F138 1.11, F140 1.18", "F140": "H139 1.18", "H141": "O90 1.05"}, "bader_charges_e": {"Si69": 3.25, "O90": -1.49, "F138": -0.81, "H139": 0.74, "F140": -0.77, "H141": 0.72}, "gap_eV": {"r²SCAN+rVV10": 5.6, "HSE06-D3(BJ)": 6.48}, "dipole_e_Å": -0.13}, {"state": "intermediate 1", "is": "a minimum", "energy_eV": -0.58, "lengths_Å": {"Si69–F138": 1.73, "F140–H139": 0.95, "O90–H141": 0.97, "F138–H139": 1.56, "F140–H141": 2.71, "Si69–O90": 1.81}}, {"state": "saddle 2", "is": "a saddle", "energy_eV": -0.23, "lengths_Å": {"Si69–F138": 1.64, "F140–H139": 0.94, "O90–H141": 0.97, "F138–H139": 1.74, "F140–H141": 2.78, "Si69–O90": 2.47}, "angles_deg": {"H139–F138–Si69": 113, "O90–Si69–F138": 68, "F138–H139–F140": 167, "H141–F140–H139": 58, "F140–H141–O90": 85, "Si69–O90–H141": 108}, "stiff_vibrations_per_cm": [1624, 3586, 3727, 3733], "bonded_neighbours_Å": {"Si69": "O76 1.60, O77 1.62, O58 1.67, F138 1.64", "O90": "H141 0.97, H91 0.97", "F138": "Si69 1.64", "H139": "F140 0.94", "F140": "H139 0.94", "H141": "O90 0.97"}, "bader_charges_e": {"Si69": 3.23, "O90": -1.29, "F138": -0.86, "H139": 0.79, "F140": -0.8, "H141": 0.63}, "gap_eV": {"r²SCAN+rVV10": 5.55, "HSE06-D3(BJ)": 6.46}, "dipole_e_Å": -0.1}, {"state": "the path's end", "is": "a minimum", "energy_eV": -1.26, "lengths_Å": {"Si69–F138": 1.58, "F140–H139": 0.98, "O90–H141": 0.97, "F138–H139": 2.3, "F140–H141": 2.98, "Si69–O90": 3.83}, "stiff_vibrations_per_cm": [1573, 2834, 3598, 3774], "bonded_neighbours_Å": {"Si69": "F138 1.58, O77 1.59, O76 1.60, O58 1.64", "O90": "H91 0.97, H141 0.97", "F138": "Si69 1.58", "H139": "F140 0.98", "F140": "H139 0.98", "H141": "O90 0.97"}, "bader_charges_e": {"Si69": 3.25, "O90": -1.32, "F138": -0.85, "H139": 0.78, "F140": -0.82, "H141": 0.66}, "gap_eV": {"r²SCAN+rVV10": 5.53, "HSE06-D3(BJ)": 6.42}, "dipole_e_Å": 0.06}, {"state": "the surface after the step", "is": "a minimum", "lengths_Å": {"Si69–F138": 1.58}, "bonded_neighbours_Å": {"Si69": "F138 1.58, O77 1.59, O76 1.61, O58 1.64", "F138": "Si69 1.58"}, "bader_charges_e": {"Si69": 3.25, "F138": -0.84}, "gap_eV": {"r²SCAN+rVV10": 5.57, "HSE06-D3(BJ)": 6.44}, "band_edges_from_the_vacuum_eV": {"r²SCAN+rVV10": {"highest_filled": -6.84, "lowest_empty": -1.28}, "HSE06-D3(BJ)": {"highest_filled": -7.52, "lowest_empty": -1.08}}, "dipole_e_Å": 0.05}, {"state": "the first leaving gas", "is": "a molecule of HF", "lengths_Å": {"F140–H139": 0.92}, "stiff_vibrations_per_cm": [4049], "bonded_neighbours_Å": {"H139": "F140 0.92", "F140": "H139 0.92"}, "bader_charges_e": {"H139": 0.79, "F140": -0.79}, "homo_lumo_gap_eV": {"r²SCAN+rVV10": 9.72, "HSE06-D3(BJ)": 10.72}}, {"state": "the second leaving gas", "is": "a molecule of H₂O", "lengths_Å": {"O90–H141": 0.96}, "stiff_vibrations_per_cm": [1629, 3778, 3882], "bonded_neighbours_Å": {"O90": "H141 0.96, H91 0.96", "H141": "O90 0.96"}, "bader_charges_e": {"O90": -1.21, "H141": 0.6}, "homo_lumo_gap_eV": {"r²SCAN+rVV10": 7.2, "HSE06-D3(BJ)": 7.96}}]}, "structures": {"about": "Positions in Å of the reacting groups and the atoms that hold them, with the vacuum along +z. The minima and saddles are r²SCAN+rVV10's. The slab is periodic in its plane, so two bonded atoms may be printed a cell apart.", "the path's start": "O58 5.83 11.32 12.68; Si69 5.90 11.31 14.32; O76 4.55 10.68 14.93; O77 6.00 12.78 14.90; O90 7.15 10.34 14.77; H91 7.84 10.18 14.10; F138 6.93 10.92 18.28; H139 6.95 10.08 17.86; F140 7.04 8.84 16.70; H141 7.11 9.42 15.90", "saddle 1": "O58 5.89 11.24 12.80; Si69 5.98 11.24 14.51; O76 4.58 10.58 14.91; O77 6.00 12.81 14.80; O90 7.36 10.21 14.50; H91 7.80 10.03 13.61; F138 6.38 11.04 16.47; H139 6.80 10.04 16.70; F140 7.39 9.03 16.57; H141 7.57 9.58 15.31", "saddle 2": "O58 6.06 11.15 12.91; Si69 5.93 11.38 14.55; O76 4.56 10.66 14.96; O77 5.77 12.99 14.63; O90 7.49 9.48 14.46; H91 7.87 9.58 13.57; F138 6.73 11.18 15.96; H139 6.42 9.63 16.68; F140 6.47 8.76 17.03; H141 8.22 9.66 15.07", "the path's end": "O58 5.83 11.34 12.71; Si69 5.82 11.52 14.34; O76 4.52 10.81 14.94; O77 5.86 13.05 14.78; O90 8.46 8.76 14.49; H91 8.71 9.69 14.41; F138 7.09 10.80 14.95; H139 7.14 8.51 15.14; F140 6.30 8.17 15.54; H141 9.21 8.26 14.87"}, "run_times": ["search for the step's paths with the learned potential PET-MAD and D3(BJ) (141 atoms): 5,551 s on 16 vCPUs (AMD EPYC).", "starts for a second search with the learned potential PET-MAD and D3(BJ) (141 atoms): 553 s on 8 vCPUs (AMD EPYC).", "searches for saddles and their ends with a learned potential, and not DFT (141 atoms): 69 s on one shared H100.", "single points on a second search's paths with the learned potential PET-MAD and D3(BJ) (141 atoms): 452 s on 4 vCPUs (AMD EPYC).", "search for the lowest product with the learned potential PET-MAD and D3(BJ), 2 runs (139 to 141 atoms): 328 to 583 s each on 16 vCPUs (AMD EPYC, Intel Xeon).", "first guesses at the step's saddles with the learned potential PET-MAD and D3(BJ) (139 atoms): 343 s on 16 vCPUs (Intel Xeon).", "relaxations with a learned potential, and not DFT (136 atoms): 11 s on one shared H100.", "checks of the proposed structures with the learned potential PET-MAD and D3(BJ) (139 atoms): 68 s on 8 vCPUs (Intel Xeon).", "search for adsorbed complexes with the learned potential PET-MAD and D3(BJ), 2 runs (141 atoms): 852 to 1,045 s each on 16 vCPUs (AMD EPYC).", "single points of a molecule or a capped cluster in HSE06-D3(BJ), ωB97M-V, r²SCAN+rVV10, in a triple-zeta basis, in PySCF, 9 runs (2 to 13 atoms): 6 to 76 s each on 8 vCPUs (AMD EPYC, Intel Xeon).", "CCSD(T) of a molecule or a capped cluster in a triple-zeta basis, with MP2 in a quadruple-zeta one, in PySCF, 5 runs (2 to 9 atoms): 5 to 90 s each on 8 vCPUs (AMD EPYC).", "CCSD(T) of a molecule or a capped cluster in a triple-zeta basis, with MP2 in a quadruple-zeta one, in PySCF, 4 runs (13 atoms): 175 to 217 s each on 16 vCPUs (AMD EPYC)."]}